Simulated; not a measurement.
{"formula": "Ba2CeAg2Se5", "space_group": "C2/m", "property": "refractive index and optical absorption", "method": {"name": "r²SCAN+rVV10 by independent particles, moved to HSE06's gap, without excitons, local fields, phonons or spin–orbit coupling", "program": "dft", "known_error": "In our tests on 54 crystals with direct gaps over 1.2 eV, it missed the refractive index measured below the gap by 3% on average, while Abbe numbers were about a quarter too high, and absorption near the edge was often only half the measured."}, "notes": ["The onsets share the error of HSE06's gap. In our three tests on gaps that end in an empty f level, HSE06 without spin–orbit coupling lay 0 to 1.1 eV above the measured optical gap.", "The remaining notes are on the crystal's structure and ground state.", "r²SCAN leaves the 4f electron of trivalent Ce at the Fermi level, which can make an insulator a metal. A partly filled 4f shell has several states in r²SCAN, and a calculation can end in one that is up to 0.1 eV per atom above the lowest.", "r²SCAN+rVV10 puts Cu's and Ag's filled d levels too high, so such a compound's gap is typically 0.6 to 1.1 eV too narrow, and can close."], "caution": "Some of these results are doubtful; see the notes after them.", "values": {"refractive_index_at_long_wavelengths": 2.63, "electronic_permittivity": 6.94, "refractive_index_at_589_nm": 3.28, "refractive_index_at_589_nm_by_polarisation": {"at 4° from a": 3.05, "along b": 3.17, "nearly perpendicular to the ab plane": 3.6}, "birefringence_at_long_wavelengths": 0.135, "birefringence_at_589_nm": 0.551, "abbe_number": null, "onset_of_direct_absorption_at_1_per_μm_eV": 1.63, "onset_above_band_gap_eV": 0.42, "onset_of_direct_absorption_at_10_per_μm_eV": 2.13, "direct_absorption_at_589_nm_per_μm": 7.3, "efficiency_of_an_ideal_solar_cell_0.5_μm_thick_by_direct_absorption_percent": 21.3}, "structure": {"cell": {"a": 14.311, "b": 4.369, "c": 10.175, "beta": 118.02}, "sites": [["Ag", "4i", 0.429, 0, 0.6945], ["Ba", "4i", 0.167, 0, 0.716], ["Ce", "2a", 0, 0, 0], ["Se", "2d", 0, 0.5, 0.5], ["Se", "4i", 0.1677, 0, 0.2972], ["Se", "4i", 0.3854, 0, 0.0551]], "relaxed_in": "r²SCAN+rVV10", "starting_structure": "a guess, made by putting other elements into another crystal's structure, and relaxing or resizing it with learned potentials"}, "ground_state": {"method": "r²SCAN+rVV10", "program": "dft", "energy_above_hull_meV_per_atom": 0, "magnetic_order": "none"}, "notes_on_the_results": {"notes": ["Every transition is moved up by 1.03 eV, which makes the least direct gap 1.48 eV, as in HSE06. The band gap in HSE06 is 1.21 eV, and without phonons nothing is absorbed between the two.", "The transition across r²SCAN+rVV10's least direct gap, at Γ, is forbidden or nearly so: its Kane energy 2|p|²/m is under 0.01 eV. The first transition at that point whose mean Kane energy is 1 eV or more lies 2.21 eV higher.", "Some polarisation reaches 1 per μm at 1.57 eV, and at 1.78 eV all of them do, a spread of 0.22 eV. The first polarisation lies along b and the last nearly perpendicular to the bc plane, 90° apart.", "Up to 8 eV, the mean ε₂, smoothed by 0.1 eV, has peaks of 4.0 at 2.4 eV, 6.8 at 4.6 eV, 8.0 at 5.8 eV and 7.2 at 7.3 eV.", "Light of 589 nm lies above the direct gap, so the index there is the real part of a complex one, which we haven't tested and which can change fast with the wavelength. The mean index doesn't rise from 656 nm to 486, where it is 2.92 and 2.67, so it has no Abbe number.", "Sunlight (AM1.5G) offers 39.3 mA/cm² above the band gap of 1.21 eV, of which a film 500 nm thick on a mirror, with no reflection at its front, absorbs 25.5 by direct transitions. With only the radiative loss of a perfect absorber with that gap, a film's efficiency would be 21.3%. That is as uncertain as the absorption near the edge.", "The shift exceeds the gap that it corrects, so the strength of the absorption near the edge is uncertain. r²SCAN+rVV10 misplaces the f levels of Ce, so the transitions from or to them are unreliable.", "Spin–orbit coupling, which is left out, narrows the least direct gap by 0.13 eV, and may move the onsets by as much.", "The remaining notes are on the crystal's structure and ground state.", "Its Ce comes out tetravalent, with no moment, which is doubtful in a compound without N, O, F or Cl: in our tests Ce was trivalent in all 30 such compounds that had a gap and a measured structure, though most of their formulas ask for that. So the real crystal, if it exists, may have moments on Ce, and then a narrower gap or none, whatever the method's usual error."]}, "run_times": {"this_property": ["HSE06 single point with band energies (10 atoms, 54 k-points, bands at 6 k-points): 3.2 min on 16 vCPUs (AMD EPYC).", "r²SCAN+rVV10 single point with independent-particle optics (10 atoms, 108 k-points, 148 bands, k·p interpolation between the k-points): 2.4 min on 4 vCPUs (AMD EPYC).", "r²SCAN+rVV10 single point with independent-particle optics (10 atoms, 108 k-points, 1 k-point for the optics, 36 empty bands): 1.8 min on 4 vCPUs (AMD EPYC).", "Together these used 68 vCPU-minutes."]}}